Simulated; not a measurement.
{"formula": "MnSb4S7", "space_group": "C2/m", "property": "orbital make-up of the electronic states", "method": {"name": "r²SCAN+rVV10, with Löwdin's projections of the states", "program": "our DFT code", "known_error": "In our tests on 61 crystals, our DFT code and VASP agreed within 0.05 eV on a centre and 1 point on a share nine times in ten, but another choice of orbitals often changes a share by 10 to 60% of itself, and typically moves a centre by 0.1 eV, or by 0.3 for an early metal's d and 0.7 for a metal's p."}, "notes": ["Our DFT code projects the states on free atoms' orbitals, made orthogonal by Löwdin's method, and our own script averages over energy, so counts and shares are approximate.", "A shell's centre is the mean energy of the middle 80% of its filled states, over all its element's atoms, and its marks are the means around their 10% and 90% points. Its count includes its share of the bonds, so a formally empty shell has one too.", "Energies are from the valence-band top, and states are counted down to −12 eV, or −17 for Sb 5s, Sb 5p and S 3p. A shell may have gaps between its marks, so its centre is a mean and needn't be a level. Weight in a distant band can pull a mark far out, and the centre too.", "The shares of the highest filled and the lowest empty state are means over any states that are degenerate with them. Those within 0.3 eV can differ, since a flatter band nearby can outweigh that state.", "The rest of the states lies in shells that aren't named, such as most elements' outer s, or in no orbital, as between the atoms. Most metals' empty p shells aren't projected on, so their neighbours' counts and shares take in part of that weight.", "These states are calculated without spin–orbit coupling, which would split Sb 5p.", "The remaining notes are on the crystal's structure and ground state.", "A non-collinear magnetic order, of which none was calculated, may be lower.", "Without a U, the gap in r²SCAN+rVV10 of a compound with moments on an open d shell can be several times too narrow.", "With spin–orbit coupling a gap in r²SCAN+rVV10 is usually too narrow, so it needn't be nearer the real one than the gap without.", "r²SCAN+rVV10 can choose the wrong magnetic order, or give one to a crystal that really has none."], "values": {"filled_shells": {"Mn 3d": {"electrons_per_atom": 5.3, "centre_eV": -3.05, "lower_mark_eV": -4.5, "upper_mark_eV": -1.1}, "Sb 5s": {"electrons_per_atom": 1.9, "centre_eV": -8.55, "lower_mark_eV": -13.8, "upper_mark_eV": -1.4}, "Sb 5p": {"electrons_per_atom": 2.3, "centre_eV": null, "lower_mark_eV": null, "upper_mark_eV": -2.1}, "S 3p": {"electrons_per_atom": 4.7, "centre_eV": -3.27, "lower_mark_eV": -6.4, "upper_mark_eV": -1.1}}, "shares_within_0.3_eV_of_the_valence_band_top_percent": {"S 3p": 65, "Sb 5s": 16, "Mn 3d": 10, "Sb 5p": 5, "the rest": 4}, "shares_within_0.3_eV_of_the_conduction_band_bottom_percent": {"Sb 5p": 70, "S 3p": 8, "Sb 5s": 1, "Mn 3d": 1, "the rest": 21}, "shares_of_the_highest_filled_state_percent": {"S 3p": 67, "Mn 3d": 18, "Sb 5s": 9, "Sb 5p": 3, "the rest": 4}, "shares_of_the_lowest_empty_state_percent": {"Sb 5p": 72, "S 3p": 2, "Sb 5s": 1, "Mn 3d": 1, "the rest": 24}}, "structure": {"cell": {"a": 12.664, "b": 3.867, "c": 11.954, "beta": 104.56}, "sites": [["Mn", "2a", 0, 0, 0], ["Sb", "4i", 0.1232, 0, 0.4339], ["Sb", "4i", 0.3255, 0, 0.1546], ["S", "2d", 0, 0.5, 0.5], ["S", "4i", 0.0314, 0, 0.8047], ["S", "4i", 0.2545, 0, 0.6334], ["S", "4i", 0.3513, 0, 0.9545]], "relaxed_in": "r²SCAN+rVV10", "starting_structure": "a calculated one, made by putting other elements into a structure from the Materials Project or the Crystallography Open Database and relaxing it with the learned potential PET-OMat"}, "ground_state": {"method": "r²SCAN+rVV10", "program": "our DFT code", "energy_above_hull_meV_per_atom": 21, "magnetic_order": "antiferromagnetic"}, "notes_on_the_results": {"notes": ["Part of Sb 5p lies far down, among the s bands, which pull its lower mark down to −13.1 eV, and can pull its centre too, which comes out at −5.12 eV, so neither is given as a value."]}, "run_times": {"this_property": ["Our DFT code, r²SCAN+rVV10 single point with density of states (24 atoms, 60 k-points, 360-point k-mesh for the density of states, spin-polarised): 2.2 min on 16 vCPUs (AMD EPYC)."]}}